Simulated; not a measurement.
{"formula": "Ba2Mg6Ag3", "space_group": "P-62m", "property": "plasma frequency and Fermi velocity", "method": {"name": "r²SCAN", "program": "The DFT code and BoltzTraP2 26.3.1", "known_error": "In our tests on 28 metals, its plasma frequencies missed the measured ones by 13% in the median and were mostly too high, most of all in the magnets Fe and FeSn, at 1.7 and 2.6 times the measured."}, "notes": ["BoltzTraP2 interpolated the bands from 960 irreducible k-points. The sums over the Fermi surface are at 300 K, without spin–orbit coupling. The plasma frequency is Drude's, unscreened. All electrons are taken to have one mean free path λ, which isn't calculated. Correlations that make electrons heavier are left out."], "structure": {"cell": {"a": 8.687, "c": 4.693}, "sites": [["Ba", "2c", "1/3", "2/3", 0], ["Mg", "3f", 0.2005, 0, 0], ["Mg", "3g", 0.724, 0, 0.5], ["Ag", "3g", 0.3794, 0, 0.5]], "relaxed_in": "r²SCAN", "starting_structure": "a calculated one from the Alexandria database"}, "values": {"plasma_frequency_eV": 3.82, "rms_fermi_velocity_1e5_m_per_s": 4.97, "resistivity_times_mean_free_path_1e-16_ohm_m2": 18.7, "lowest_plasma_frequency_eV": 3.33, "highest_plasma_frequency_eV": 4.65, "resistivity_times_mean_free_path_along_best_axis_1e-16_ohm_m2": 13.0, "resistivity_times_mean_free_path_along_worst_axis_1e-16_ohm_m2": 24.0}, "ground_state": {"method": "r²SCAN", "program": "dft", "energy_above_hull_meV_per_atom": 87, "magnetic_order": "none"}, "notes_on_the_results": {"notes": ["The plasma frequency is 3.33 eV in the ab plane and 4.65 along c, with a root mean square of 3.82. On their own k-mesh, these sums have 0.63 states per eV and atom at the Fermi level.", "The resistivity times λ is 24.0 × 10⁻¹⁶ Ω m² in the ab plane and 13.0 along c, with a harmonic mean of 18.7."]}, "run_times": {"this_property": ["r²SCAN single point with band energies (11 atoms, 225 k-points, bands at 36 k-points): 42 s on 4 vCPUs (Intel Xeon).", "r²SCAN single point with band energies, 8 runs (11 atoms, 225 k-points): from 16 s (bands at 80 k-points) to 66 s (bands at 960 k-points) on 16 vCPUs, summing to 4.8 min.", "BoltzTraP2, band interpolation and Boltzmann transport, 5 runs (11 atoms, 8 bands): from 5 s (36 irreducible k-points) to 13 s (960 irreducible k-points) on 4 vCPUs (AMD EPYC), summing to 40 s.", "Together these used 82 vCPU-minutes."]}}